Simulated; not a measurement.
{"formula": "PtSi2", "space_group": "Pnnm", "property": "phonon-limited electrical resistivity", "method": {"name": "Harmonic phonons and their coupling to the electrons by linear response in r²SCAN, without spin–orbit coupling, and then the Boltzmann equation, whose result our own script scales to the converged plasma energy", "program": "dft", "known_error": "In our tests it gave 0.35 to 1.6 times the measured resistivities of 37 compounds, and typically 0.85 times."}, "notes": ["The mesh of phonons stands for a supercell 11 Å wide. The electrons' smearing of 0.4 eV, with which the phonons were calculated, can hide a weak charge-density wave. For the sums over the Fermi surface, the phonons and their coupling were interpolated onto a much denser mesh.", "The resistivity that is given without an axis is the inverse of the conductivity's mean over directions, the mean free path is a mean too, and the plasma energy a root mean square.", "Spin–orbit coupling is left out, which may matter with Pt.", "In our tests on 20 superconductors, λ in r²SCAN was typically 1.5 times the value inferred from experiment."], "caution": "Some of these results are doubtful; see the notes after them.", "values": {"resistivity_300K_microohm_cm": 27, "resistivity_by_axis_300K_microohm_cm": {"a": 35, "b": 17, "c": 46}, "resistivity_rise_300K_percent_per_K": 0.38, "resistivity_77K_microohm_cm": 3.8, "resistivity_of_8nm_wire_along_best_of_three_axes_300K_microohm_cm": 27, "current_weighted_mean_free_path_300K_nm": 7.6, "drude_lifetime_300K_fs": 11, "electronic_thermal_conductivity_by_wiedemann_franz_300K_W_per_m_K": 27, "plasma_energy_eV": 4.1, "plasma_energy_by_axis_eV": {"a": 3.5, "b": 5.1, "c": 3.4}, "root_mean_square_fermi_speed_1e6_m_per_s": 0.54, "states_of_both_spins_at_fermi_level_per_eV_per_atom": 0.34, "electron_phonon_coupling_lambda": 0.42, "transport_electron_phonon_coupling": 0.42, "phonon_energy_below_which_half_of_the_transport_coupling_lies_meV": 16, "phonon_energy_below_which_half_of_the_resistivity_at_77K_lies_meV": 12}, "structure": {"cell": {"a": 5.621, "b": 6.05, "c": 2.821}, "sites": [["Pt", "2a", 0, 0, 0], ["Si", "4g", 0.1629, 0.3773, 0]], "relaxed_in": "r²SCAN", "starting_structure": "a calculated one from the Alexandria database"}, "ground_state": {"method": "r²SCAN", "program": "dft", "energy_above_hull_meV_per_atom": 42, "magnetic_order": "none"}, "notes_on_the_results": {"notes": ["In μΩ cm, the resistivity is 1207 times the transport coupling, λ_tr, over the square of the plasma energy in eV, times 0.92 for how fully 300 K excites the phonons, and times 0.95 for the rest: the current favours the states that scatter least, and the bands change within kT of the Fermi level. The rise with temperature and the value at 77 K are by Ziman's formula, which at 77 K lay 10 to 80% above the full Boltzmann equation in our tests.", "The wire is a square one along b, the best of three directions at right angles, whose walls scatter every electron diffusely. Wires in other directions may differ: in our two tests on cubic metals, they gave up to 7% more in NiAl, and about twice as much in ReO₃.", "The mean free path isn't scaled to the converged plasma energy, and its convergence with the mesh for the Fermi surface wasn't checked. With an eighth of the points on the mesh for the Fermi surface, the resistivity comes out within 1%, and the wire's differs by 1%. The full mesh's density of states is within 3% of the converged one. The phonons' own mesh wasn't refined. At q = (0, 0, 0.5), q = (0, 0.5, 0), q = (0.5, 0, 0) and q = (0.5, 0.5, 0.5) in the reciprocal axes of the cell that is given, where a distortion would double the primitive cell, the phonons are merely interpolated, so an instability there could be missed.", "The remaining notes are on the crystal's structure and ground state.", "Another structure of this formula, one built by analogy with a form of NiSi₂, in space group Fm-3m, lies 11 meV per atom below the crystal."]}, "run_times": {"this_property": ["r²SCAN single point, 2 runs (6 atoms): 4 s (108 k-points) and 9 s (864 k-points) on 4 vCPUs (Intel Xeon 6975P-C).", "r²SCAN relaxation (6 atoms, 400 k-points, 5 steps): 5 s on 4 vCPUs (AMD EPYC 9R45).", "r²SCAN DFPT electron–phonon coupling with its ground state, Boltzmann resistivity and Eliashberg equations (6 atoms, 324 k-points, 12-point q-mesh, 6,144-point fine k- and q-mesh): 32 min on 16 vCPUs (AMD EPYC).", "Together these used 8.6 vCPU-hours."]}}